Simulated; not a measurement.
{"formula": "BaO", "space_group": "Fm-3m", "property": "the elastic constants, and the bulk, shear and Young's moduli", "method": {"name": "small strains, starting from the crystal as relaxed in PBE", "program": "our DFT code", "run_in": "PBE", "as_run": ["Our DFT code strained the relaxed crystal, in PBE."], "in_general": "The cell is strained slightly along each independent direction, its atoms are relaxed, and the elastic constants are read from the stresses, in the ground state's own method and magnetic order. The moduli are Hill's means for a dense polycrystal at 0 K. They say how a perfect crystal gives at first, and nothing of when it yields or breaks. Our DFT code, VASP or ABINIT gives the forces and stresses, and our own scripts fit the constants to them. Outside our DFT code they also relax the atoms, and they correct VASP's stress for its cutoff."}, "notes": ["Our DFT code strained the relaxed crystal, in PBE."], "structure": {"cell": {"a": 5.574}, "sites": [["Ba", "4a", 0, 0, 0], ["O", "4b", 0.5, 0.5, 0.5]], "relaxed_in": "PBE", "starting_structure": "a measured one from the Crystallography Open Database"}, "values": {"bulk_modulus_in_GPa": 69, "shear_modulus_in_GPa": 35, "Young's_modulus_in_GPa": 90}, "notes_on_the_results": {"notes": ["Elastic constants in GPa (atoms relaxed under strains of about 1%): C₁₁ = 116, C₁₂ = 46.0, C₄₄ = 35.6.", "A polycrystal, by Hill's mean: bulk modulus 69.2 GPa, shear modulus 35.3 GPa, Young's modulus 90.4 GPa, Poisson's ratio 0.28."]}, "run_times": {"this_calculation": ["Our DFT code, PBE relaxation in a fixed cell for the elastic constants, 2 runs (2 atoms, 432 k-points, 1 step): 1 s each on 4 vCPUs (Intel Xeon)."]}}